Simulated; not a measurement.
{"formula": "CrGeNbO6", "space_group": "P4_2nm", "property": "relaxed structure and formation energy", "method": {"name": "r²SCAN+U (U = 1 eV on Cr)", "program": "dft", "known_error": "On oxides and halides with a U in our tests, it missed measured formation enthalpies by 0.03 eV per atom and volumes by 1% on average. Its competing phases and elements may have used one too. Put on one zero, their energies agreed within 0.13 meV per atom in nine of ten, but about one magnetic run in fifty ended in another state."}, "notes": ["A learned potential took the relaxation's first steps, and DFT finished it. No distortion of lower symmetry was looked for, except any that an order of spins or orbitals brings, so the crystal may be unstable against one.", "The hull is built from a list of measured and predicted phases of these elements, in the same method. Most of those were relaxed by a learned potential and then loosely by DFT, which in a few left the potential's cell as it was.", "The energies of the metals with a U, and of O₂, F₂ and Cl₂, each have a shift that is fitted to measured formation enthalpies.", "A label such as O1 counts that element's sites, in the structure's order.", "Our list of phases has no other structure of this formula, so none was compared.", "In our tests on oxides, the gap in r²SCAN with a U missed measured ones by 0.5 eV on average, and was about as often too wide as too narrow.", "r²SCAN+U can choose the wrong magnetic order, or give one to a crystal that really has none."], "values": {"formation_energy_eV_per_atom": -2.453, "energy_above_hull_meV_per_atom": 22, "band_gap_eV": 2.08, "gap_is_direct": false, "least_direct_gap_eV": 2.22, "density_g_per_cm3": 5.58, "volume_Å3_per_atom": 10.36, "magnetic_order": "antiferromagnetic", "kind_of_order_is_decided_in_this_method": true, "net_moment_μB_per_formula_unit": 0.0, "dimensions_of_bonding": 3, "is_polar": true, "nearest_neighbours_Å": {"Ge–O": 1.88, "Nb–O": 1.94, "Cr–O": 1.97}, "neighbours": {"Cr": "6 O (2 at 1.97, 2 at 2.00 and 2 at 2.02 Å) [CrO₆ octahedron, angles 77 to 100°]", "Ge": "6 O (2 at 1.88, 2 at 1.89 and 2 at 1.91 Å) [GeO₆ octahedron, angles 82 to 98°]", "Nb": "6 O (2 at 1.94 and 4 at 2.01 Å) [NbO₆ octahedron, angles 76 to 99°]", "O1": "1 Ge at 1.88 Å, 1 Cr at 1.97 Å and 1 Nb at 2.01 Å", "O2": "1 Ge at 1.89 Å, 1 Cr at 2.00 Å and 1 Nb at 2.01 Å", "O3": "1 Ge at 1.91 Å, 1 Nb at 1.94 Å and 1 Cr at 2.02 Å"}, "shortest_distances_of_other_pairs_Å": {"Cr–Nb": 2.94, "Cr–Ge": 2.96, "Ge–Nb": 3.01}, "lowest_mixture_of_other_formulas": [{"formula": "CrNbO4", "space_group": "C2/m", "share_of_atoms": 0.667, "formation_energy_eV_per_atom": -2.755, "structure_is_from": "Alexandria"}, {"formula": "GeO2", "space_group": "P4_2/mnm", "share_of_atoms": 0.333, "formation_energy_eV_per_atom": -1.917, "structure_is_from": "the Materials Project"}], "energy_above_that_mixture_meV_per_atom": 22}, "structure": {"cell": {"a": 4.577, "c": 8.903}, "sites": [["Cr", "2a", 0, 0, 0], ["Ge", "2a", 0, 0, 0.3323], ["Nb", "2a", 0, 0, 0.6701], ["O", "4c", 0.1901, 0.1901, 0.1723], ["O", "4c", 0.1913, 0.1913, 0.4929], ["O", "4c", 0.2053, 0.2053, 0.8294]], "relaxed_in": "r²SCAN+U (U = 1 eV on Cr)", "before_relaxation": {"source": "a calculated one from the Alexandria database", "space_group": "P4_2nm", "cell": {"a": 4.654, "c": 9.042}, "sites": [["Cr", "2a", 0, 0, 0], ["Ge", "2a", 0, 0, 0.332], ["Nb", "2a", 0, 0, 0.6706], ["O", "4c", 0.1897, 0.1897, 0.1725], ["O", "4c", 0.1901, 0.1901, 0.4926], ["O", "4c", 0.2052, 0.2052, 0.8285]]}}, "notes_on_the_results": {"notes": ["Through its 6 O, Cr shares edges with 1 Ge and 1 Nb, and corners with 4 Ge and 4 Nb. Through its 6 O, Ge shares edges with 1 Cr and 1 Nb, and corners with 4 Cr and 4 Nb. Through its 6 O, Nb shares edges with 1 Cr and 1 Ge, and corners with 4 Cr and 4 Ge.", "The formation energy is relative to Cr's fitted energy, diamond Ge, bcc Nb and O₂'s fitted energy.", "Occupations of the d shells' natural orbitals, out of 1 for each spin, with U = 1 eV on Cr: Cr, majority 0.98, 0.97 × 2, 0.31, 0.29 and minority 0.24, 0.23, 0.09 × 2, 0.06.", "The band gap is indirect, from M to Γ. The least direct gap lies at a point near k = (0.39, 0.39, 0.5). Here k is in the reciprocal axes of the conventional cell."]}, "run_times": {"relaxation_and_ground_state": ["The learned potential PET-OMat, first guess at the structure, which DFT may not use (18 atoms): 8 s on 4 vCPUs (Intel Xeon).", "r²SCAN+U single point, 8 runs: from 14 s (18 atoms, 75 k-points, light settings) to 44 s (36 atoms, 32 k-points, spin-polarised, light settings) on 4 vCPUs (AMD EPYC), summing to 3.7 min.", "r²SCAN+U single point, 4 runs (spin-polarised): from 15 s to 23 s (both of those: 36 atoms, 32 k-points, light settings) on 16 vCPUs (AMD EPYC), summing to 72 s.", "r²SCAN+U relaxation (18 atoms, 75 k-points, spin-polarised, 6 steps): 18 s on 16 vCPUs (AMD EPYC).", "r²SCAN+U single point with band energies, 2 runs (18 atoms, 192 k-points, spin-polarised): 20 s (bands at 44 k-points) and 39 s (bands at 86 k-points) on 16 vCPUs (AMD EPYC).", "Together these used 55 vCPU-minutes."]}}